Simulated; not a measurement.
{"formula": "Ge5Si11", "space_group": "P1", "property": "point defect", "of": {"defect": "N on Ge's site", "site": ["Ge", "1a", 0.0026, 0.8747, 0.3741]}, "method": {"name": "DD-RSH-CAM supercell at one k-point, with the atoms held where r²SCAN left them after a search in PBEsol, and corrected for its size", "program": "VASP 6.6.1, with our DFT code for the band gap and the permittivities, and pydefect 0.10.1 for the correction", "known_error": "Seventeen donors' levels were 0.19 eV from measured ones on average, but the six deeper than 0.1 eV were 0.4 off and the worst 1.7."}, "notes": ["Only the nearest neighbours are listed, so longer bonds may be left out."], "caution": "Some of these results are doubtful; see the notes after them.", "structure": {"cell": {"a": 6.746, "b": 10.303, "c": 10.304, "alpha": 81.78, "beta": 83.73, "gamma": 70.9}, "sites": [["Ge", "1a", 0, 0, 0], ["Ge", "1a", 0.0012, 0.2508, 0.2502], ["Ge", "1a", 0.0026, 0.8747, 0.3741], ["Ge", "1a", 0.3693, 0.6746, 0.7389], ["Ge", "1a", 0.3714, 0.4253, 0.4812], ["Ge", "1a", 0.3719, 0.0438, 0.6136], ["Ge", "1a", 0.4946, 0.4347, 0.6924], ["Ge", "1a", 0.5025, 0.1852, 0.4356], ["Ge", "1a", 0.8723, 0.7317, 0.5513], ["Ge", "1a", 0.8784, 0.3564, 0.674], ["Si", "1a", 0.0007, 0.6251, 0.1264], ["Si", "1a", 0.0001, 0.375, 0.8794], ["Si", "1a", 0.3711, 0.2931, 0.8656], ["Si", "1a", 0.3738, 0.547, 0.1103], ["Si", "1a", 0.3793, 0.17, 0.2312], ["Si", "1a", 0.3799, 0.7965, 0.3584], ["Si", "1a", 0.379, 0.9192, 0.9876], ["Si", "1a", 0.4967, 0.8105, 0.562], ["Si", "1a", 0.4994, 0.3132, 0.0637], ["Si", "1a", 0.4984, 0.0608, 0.8182], ["Si", "1a", 0.5018, 0.9369, 0.188], ["Si", "1a", 0.502, 0.5654, 0.3093], ["Si", "1a", 0.5016, 0.6868, 0.9424], ["Si", "1a", 0.8707, 0.2367, 0.0467], ["Si", "1a", 0.8692, 0.9836, 0.7971], ["Si", "1a", 0.8729, 0.8577, 0.1716], ["Si", "1a", 0.8732, 0.4874, 0.2966], ["Si", "1a", 0.874, 0.608, 0.9261], ["Si", "1a", 0.878, 0.1089, 0.4239], ["Si", "1a", 0.9922, 0.7503, 0.7564], ["Si", "1a", 0.9958, 0.4991, 0.4983], ["Si", "1a", 0.9956, 0.1209, 0.6269]], "relaxed_in": "r²SCAN", "starting_structure": "a calculated one from the Open Quantum Materials Database"}, "values": {"host_band_gap_eV": 1.0, "stable_charges": [1, 0, -1], "transition_levels": [{"charges": "+1/0", "above_valence_band_eV": 0.03, "below_conduction_band_eV": 0.97}, {"charges": "0/-1", "above_valence_band_eV": 0.68, "below_conduction_band_eV": 0.33}]}, "ground_state": {"method": "r²SCAN", "program": "our DFT code", "energy_above_hull_meV_per_atom": 7, "magnetic_order": "none"}, "notes_on_the_results": {"notes": ["Charges from +1 to −1 were calculated, in a supercell of 64 atoms whose images lie 10.3 Å apart. There, at one mean-value k-point, away from Γ, VASP relaxed eleven defect structures with PBEsol, and then, with r²SCAN, the best at each charge that the defect held. A relaxation stops, often at its first step in the second functional, once it is predicted to gain under 4 meV more in the first or 8 meV in the second, and that gain is counted. One that runs out of steps may have up to 50 meV left. The size correction (after Kumagai and Oba) uses a static permittivity of 12.6 to 12.7 by axis. Of three sites it is on the one that is lowest at a charge of +1, by 0.08 and 0.28 eV in PBEsol. Its other charges were started only there, and on another site its levels may differ. Of the ten sites that Ge has, only three were calculated.", "VASP then ran DD-RSH-CAM on three of the defect's structures and on the perfect cell, with the atoms held. Those are the states that were stable in r²SCAN or might become so, and the hybrid hasn't tested any other charge. The valence-band top is the perfect cell's highest level, moved by r²SCAN's step from its k-point to the true top, and the gap of 1.0 eV is DD-RSH-CAM's by our DFT code. DD-RSH-CAM's share of exact exchange falls from 100% at short range to 8% at long range, which is the inverse of the crystal's electronic permittivity, and is half way between at 0.4 Å.", "As the Fermi level rises through the gap, the defect's charge goes from +1 to 0, then −1. (+1/0) lies 0.03 eV above the valence-band top and 0.97 eV below the conduction-band bottom. (0/−1) lies 0.68 eV above the valence-band top and 0.33 eV below the conduction-band bottom.", "Counting from the valence-band top, the study from r²SCAN's energies, in HSE06's gap of 1.1 eV, has (+1/0) at 0.02 eV; (0/−1) at 0.68 eV. That puts (+1/0) 1.06 eV and (0/−1) 0.40 eV below HSE06's conduction-band bottom.", "At a charge of +1, it has 3 Si at 1.95 to 1.98 Å and 1 Ge at 2.33 Å, where Ge had 3 Si at 2.40 Å and 1 Ge at 2.45 Å. At a charge of 0, with one unpaired electron and 59% of the atoms' spin on one Ge, it has 3 Si at 1.85 Å, where Ge had 3 Si at 2.40 Å and 1 Ge at 2.45 Å (of which 1 Ge is now 3.17 Å away), and lies 0.6 Å off the site. At a charge of −1, it has 3 Si at 1.83 Å, where Ge had 3 Si at 2.40 Å and 1 Ge at 2.45 Å (of which 1 Ge is now 3.10 Å away), and lies 0.8 Å off the site.", "The level (+1/0) lies so near the valence-band top that the charge +1 may not be stable.", "The remaining notes are on the crystal's structure and ground state.", "At its size, the gap in r²SCAN is typically 20 to 40% too narrow, by our tests, and can be under half the real one."]}, "run_times": {"this_property": ["Our DFT code, r²SCAN DFPT permittivity and Born charges with their ground state (32 atoms, 40 k-points, 105-point k-mesh for the density and further k-points of its own for the field's response): 18 min on 16 vCPUs (AMD EPYC).", "Our DFT code, RPA@r²SCAN dielectric matrix at one q-point with its ground state (32 atoms, 2 k-points, 2,788 empty bands, 100 eV screening cutoff): 4.7 min on 16 vCPUs (AMD EPYC).", "Our DFT code, DD-RSH-CAM single point (32 atoms, 16 k-points): 5.8 min on 32 vCPUs (AMD EPYC).", "Our DFT code, DD-RSH-CAM's screened stand-in single point with band energies (32 atoms, 16 k-points, bands at 7 k-points): 11 min on 32 vCPUs (AMD EPYC).", "Our DFT code, r²SCAN single point (32 atoms, 18 k-points): 14 s on 16 vCPUs (AMD EPYC).", "Our DFT code, HSE06 single point with band energies (32 atoms, 16 k-points, bands at 7 k-points): 7.6 min on 32 vCPUs (AMD EPYC).", "Our DFT code, r²SCAN single point with band energies (32 atoms, 32 k-points, bands at 4 k-points): 20 s on 16 vCPUs (AMD EPYC).", "Our DFT code, r²SCAN DFPT Γ-point phonons, permittivity and Born charges with their ground state (32 atoms, 40 k-points, 105-point k-mesh for the density and further k-points of its own for the field's response): 24 min on 16 vCPUs (AMD EPYC).", "pydefect, finite-size charge corrections, 12 runs: 2 to 3 s each on 4 vCPUs (AMD EPYC), summing to 25 s.", "Its runs, timed or not, include those on the perfect crystal, and the semilocal search for the defect's structures."]}}